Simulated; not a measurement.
{"material": "amorphous SiO₂/largely crystalline HfO₂ with an oxide layer of 50% Ba and 50% Te", "family": "dipole layers between amorphous silica and largely crystalline hafnia", "design": {"dopant": "Te", "codopant": "Ba", "share": 50}, "added_cations_1e14_per_cm2": {"Ba": 3.63, "Te": 3.63}, "method": "Learned potentials made this structure. NEP89 quenched the two films, and PET-MAD relaxed them, and then, with every mass set to 25 u, melted the middle of the stack at 5000 K, held it at 3200 K for 4.5 ps, cooled it to 1400 K in 9 ps and then to 100 K, and relaxed it. r²SCAN at 500 eV (PAW, Γ point, dipole correction) then relaxed it for up to 12 steps, towards 0.12 eV/Å. Atoms tagged 0 stayed where the potentials put them, and those tagged 2 moved as one body. The undoped stacks' and crystalline oxides' values were calculated beforehand in the DFT code, with the same PAW files. A threshold shift is the vacuum step of a blank, which is the same stack with a layer of HfO₂, less this stack's.", "check_against_measurements": "This method missed its check: for six elements, differences between mean shifts were 0.32 V off, where 0.25 was allowed and predicting no change gives 0.44. That supports a large change's direction, and not its size. The other quantities are unchecked. No measured shift was compared for Ba. No measured shift was compared for Te.", "limits": "There is no silicon channel, gate metal or fixed charge, and the layer was put at the interface by hand. The potentials have no explicit long-range electrostatics. PET-MAD's energies favour large dipoles more than r²SCAN's do, so it probably exaggerates differences between layers. The slab's free faces can set its gap. The melt's height is fixed by an assumed volume for each oxide, which the added thickness mostly repeats.", "note": "This is one small glass. Its step scatters from glass to glass by 0.6 to 1.2 V, depending on the layer, so only the mean of many is a prediction. A state's shares are as the DFT code divides it among the atoms, and another division would give other shares.", "zero_of_the_shifts": "The blank only adds HfO₂ to HfO₂, which should shift nothing, yet its vacuum step lies 0.26 ± 0.05 V from that of the stack with no layer, for an unknown cause. So the zero of these shifts is unsure by about that much, and those from the blank were mostly more negative than the measured ones.", "threshold_shift_of_all_cells_V": {"mean": -1.042, "standard_error": 0.08, "cells": 127, "mean_from_the_stack_with_no_layer": -0.766}, "r2SCAN": {"vacuum_step_hafnia_less_silica_eV": -1.225, "slab_gap_eV": 3.76, "highest_filled_state_shares": {"O": 0.94, "Si": 0.04, "Hf": 0.0, "Ba": 0.01, "Te": 0.0}, "lowest_empty_state_shares": {"O": 0.43, "Si": 0.0, "Hf": 0.09, "Ba": 0.01, "Te": 0.47}, "threshold_shift_V": 0.275, "largest_force_left_eV_per_angstrom": 0.364, "dopants": {"Ba": {"effective_coordination_number": 6.73, "oxygen_bond_angstrom": 2.764, "share_of_its_oxygens_on_Si": 0.32, "share_of_its_oxygens_on_Hf": 0.68}, "Te": {"effective_coordination_number": 2.98, "oxygen_bond_angstrom": 1.886, "share_of_its_oxygens_on_Si": 0.0, "share_of_its_oxygens_on_Hf": 1.0}}, "Si_O_Si_bridges": 46, "oxygens_on_one_Si": 4, "O_O_bonds": 0}, "structure_from_the_learned_potentials": {"cell_angstrom": [10.5, 10.5, 30.0], "elements": "O O O O Si O O Si O O O Si O O Si O O Si O O O O O O O O O O Si O Si O Si O O Si O Si O O O O Si O Si O O Si O O Si Si Si O O Si O O O O O Si Si O Si Si O Si Si Si O O O O O O O O O O Hf Hf Hf Hf Hf O Hf O O Hf Hf O O O O O O O O Hf O O O Hf Hf O Hf O O Hf Hf O Hf O O Hf O O O O O O Hf O O Hf Hf Hf O O Hf Hf Hf O Hf O O O O O O O O O Ba Te Ba O O Te O O O O O Ba O O Te O Te O O Ba", "tags": "01000010101100001000110010110110011101110110101010101000111111100011011021212121222121112212122222112212122111122221211112211211211122221111122111111111111111111111", "positions_angstrom": [[1.927, 1.31, 7.742], [7.836, 8.969, 12.42], [3.949, 4.829, 5.97], [0.362, 1.265, 5.621], [1.901, 1.433, 6.109], [4.692, 8.739, 5.486], [6.376, 6.254, 12.389], [2.369, 4.428, 6.1], [1.147, 1.255, 12.186], [0.579, 6.617, 7.544], [0.586, 6.439, 11.863], [4.813, 5.654, 12.732], [9.398, 4.539, 7.321], [5.057, 4.369, 8.171], [8.849, 8.543, 6.166], [2.846, 0.21, 5.594], [0.749, 9.145, 12.09], [0.757, 1.27, 8.858], [10.086, 7.746, 5.445], [2.122, 8.178, 5.965], [9.311, 0.504, 11.56], [8.688, 5.408, 11.632], [7.41, 8.107, 5.533], [7.438, 3.297, 8.547], [5.336, 2.518, 9.981], [5.612, 6.641, 6.78], [3.963, 6.164, 11.441], [2.273, 7.85, 10.394], [5.364, 5.053, 6.74], [0.136, 3.804, 11.966], [3.894, 2.783, 12.826], [6.166, 9.104, 7.604], [8.04, 3.655, 7.07], [2.669, 3.321, 11.881], [0.013, 5.113, 9.652], [8.644, 8.203, 9.335], [9.86, 1.13, 8.053], [0.325, 0.067, 11.401], [4.373, 1.38, 12.058], [0.952, 2.521, 9.88], [2.357, 2.89, 5.547], [8.006, 9.606, 9.808], [7.289, 5.967, 11.051], [6.804, 4.389, 6.259], [1.244, 2.746, 11.465], [1.598, 4.3, 7.556], [4.789, 7.964, 9.679], [5.981, 8.136, 6.297], [6.783, 0.773, 11.448], [1.528, 5.65, 5.346], [5.372, 1.124, 10.772], [9.491, 1.085, 6.466], [6.059, 3.738, 9.264], [8.904, 10.156, 6.014], [3.611, 9.394, 7.792], [0.962, 7.053, 6.027], [3.465, 2.309, 14.294], [10.101, 7.997, 10.027], [7.651, 7.036, 9.891], [0.846, 10.499, 9.868], [6.434, 4.812, 10.371], [7.935, 10.128, 11.367], [3.807, 7.731, 10.981], [8.875, 8.168, 7.74], [4.966, 9.235, 8.683], [0.256, 5.11, 8.059], [4.082, 8.74, 12.197], [10.232, 5.2, 11.25], [3.306, 9.262, 6.193], [0.82, 7.827, 11.058], [5.0, 0.024, 9.665], [8.444, 2.309, 6.246], [2.603, 6.662, 24.592], [2.629, 0.628, 21.029], [2.599, 1.413, 24.595], [4.242, 6.642, 19.217], [6.101, 9.102, 24.651], [5.352, 4.447, 17.984], [4.348, 1.452, 22.641], [3.823, 8.686, 17.015], [9.602, 5.291, 23.121], [4.351, 2.705, 24.225], [0.852, 7.954, 24.223], [1.091, 4.639, 19.722], [7.85, 7.955, 24.222], [4.341, 6.297, 14.104], [0.749, 7.911, 20.62], [9.454, 0.299, 20.898], [7.85, 1.455, 22.64], [0.852, 2.704, 24.224], [0.758, 1.043, 20.361], [2.602, 9.103, 24.654], [2.677, 5.035, 21.013], [0.853, 4.176, 22.835], [0.847, 1.454, 22.639], [2.602, 3.854, 24.652], [9.6, 6.659, 24.593], [7.848, 6.704, 22.638], [5.164, 2.778, 20.205], [2.506, 9.905, 17.949], [6.1, 6.661, 24.593], [9.602, 3.85, 24.646], [2.618, 8.137, 21.22], [2.604, 0.041, 23.126], [7.267, 0.849, 16.659], [6.101, 1.412, 24.595], [6.101, 5.291, 23.122], [0.257, 2.908, 20.34], [1.026, 9.003, 16.72], [7.945, 6.437, 20.481], [4.497, 0.957, 20.367], [7.851, 9.428, 22.835], [6.101, 0.041, 23.125], [9.602, 9.099, 24.646], [6.102, 3.853, 24.65], [7.913, 9.645, 20.091], [4.349, 6.702, 22.636], [6.583, 8.062, 19.856], [3.538, 1.226, 18.472], [2.74, 4.171, 18.634], [6.136, 5.457, 20.977], [4.351, 4.176, 22.836], [4.351, 7.953, 24.223], [8.492, 2.194, 17.818], [0.132, 4.116, 17.9], [7.852, 2.705, 24.224], [5.676, 8.739, 17.844], [6.937, 5.215, 17.151], [4.351, 9.426, 22.836], [0.897, 6.588, 19.256], [4.361, 4.594, 19.788], [4.421, 7.801, 20.724], [9.603, 0.041, 23.123], [0.855, 9.427, 22.836], [2.602, 5.29, 23.123], [7.851, 4.177, 22.834], [6.219, 0.065, 21.042], [2.671, 0.647, 16.235], [5.411, 1.65, 16.554], [1.167, 9.549, 19.478], [6.201, 7.018, 16.921], [9.602, 1.409, 24.596], [0.85, 6.702, 22.638], [9.163, 8.102, 20.769], [2.734, 10.196, 13.821], [9.65, 8.807, 16.647], [6.099, 8.346, 13.991], [4.96, 4.008, 12.745], [7.998, 5.438, 18.781], [10.245, 2.49, 17.106], [6.455, 9.601, 16.193], [8.99, 8.936, 18.379], [8.559, 4.509, 15.866], [0.684, 1.254, 18.25], [6.051, 4.371, 15.358], [7.964, 2.959, 20.384], [6.836, 10.492, 18.54], [9.54, 5.305, 21.015], [3.663, 2.203, 16.706], [9.178, 0.05, 16.128], [7.556, 3.762, 14.426], [7.626, 1.966, 14.954], [4.26, 9.464, 19.412], [3.498, 6.031, 16.599]]}, "structure_after_r2SCAN": {"cell_angstrom": [10.5, 10.5, 30.0], "elements": "O O O O Si O O Si O O O Si O O Si O O Si O O O O O O O O O O Si O Si O Si O O Si O Si O O O O Si O Si O O Si O O Si Si Si O O Si O O O O O Si Si O Si Si O Si Si Si O O O O O O O O O O Hf Hf Hf Hf Hf O Hf O O Hf Hf O O O O O O O O Hf O O O Hf Hf O Hf O O Hf Hf O Hf O O Hf O O O O O O Hf O O Hf Hf Hf O O Hf Hf Hf O Hf O O O O O O O O O Ba Te Ba O O Te O O O O O Ba O O Te O Te O O Ba", "tags": "01000010101100001000110010110110011101110110101010101000111111100011011021212121222121112212122222112212122111122221211112211211211122221111122111111111111111111111", "positions_angstrom": [[1.927, 1.31, 7.742], [7.835, 9.046, 12.347], [3.949, 4.829, 5.97], [0.362, 1.265, 5.621], [1.901, 1.433, 6.109], [4.692, 8.739, 5.486], [6.498, 6.308, 12.338], [2.369, 4.428, 6.1], [1.209, 1.292, 12.152], [0.579, 6.617, 7.544], [0.568, 6.48, 11.885], [5.008, 5.612, 12.7], [9.398, 4.539, 7.321], [5.057, 4.369, 8.171], [8.849, 8.543, 6.166], [2.846, 0.21, 5.594], [0.781, 9.163, 12.066], [0.757, 1.27, 8.858], [10.086, 7.746, 5.445], [2.122, 8.178, 5.965], [9.368, 0.554, 11.537], [8.737, 5.295, 11.595], [7.41, 8.107, 5.533], [7.438, 3.297, 8.547], [5.317, 2.536, 9.944], [5.612, 6.641, 6.78], [4.048, 6.151, 11.495], [2.323, 7.797, 10.423], [5.364, 5.053, 6.74], [0.28, 3.832, 11.96], [4.013, 2.783, 12.788], [6.166, 9.104, 7.604], [8.04, 3.655, 7.07], [2.802, 3.313, 11.802], [0.062, 5.128, 9.654], [8.709, 8.225, 9.333], [9.86, 1.13, 8.053], [0.378, 0.093, 11.396], [4.463, 1.357, 12.034], [0.991, 2.536, 9.854], [2.357, 2.89, 5.547], [8.083, 9.647, 9.759], [7.375, 5.952, 11.02], [6.804, 4.389, 6.259], [1.365, 2.764, 11.418], [1.598, 4.3, 7.556], [4.811, 7.958, 9.676], [5.981, 8.136, 6.297], [6.886, 0.891, 11.334], [1.528, 5.65, 5.346], [5.421, 1.145, 10.729], [9.491, 1.085, 6.466], [6.065, 3.753, 9.259], [8.904, 10.156, 6.014], [3.611, 9.394, 7.792], [0.962, 7.053, 6.027], [3.602, 2.351, 14.258], [10.18, 8.028, 9.982], [7.757, 7.039, 9.894], [0.891, 10.507, 9.861], [6.46, 4.848, 10.332], [7.984, 10.194, 11.304], [3.863, 7.701, 11.001], [8.875, 8.168, 7.74], [4.966, 9.235, 8.683], [0.256, 5.11, 8.059], [4.125, 8.718, 12.203], [10.297, 5.203, 11.248], [3.306, 9.262, 6.193], [0.86, 7.845, 11.052], [5.044, 0.02, 9.654], [8.444, 2.309, 6.246], [4.204, 5.719, 24.175], [4.23, -0.291, 20.599], [4.2, 0.469, 24.178], [5.796, 5.65, 18.913], [7.702, 8.159, 24.233], [6.9, 3.279, 17.685], [5.949, 0.509, 22.223], [5.36, 7.881, 16.681], [11.202, 4.348, 22.703], [5.952, 1.762, 23.807], [2.453, 7.011, 23.805], [2.619, 3.668, 19.38], [9.451, 7.012, 23.805], [4.661, 6.157, 14.148], [2.339, 6.944, 20.174], [11.054, -0.671, 20.507], [9.451, 0.511, 22.222], [2.452, 1.761, 23.806], [2.344, 0.085, 19.986], [4.202, 8.159, 24.237], [4.206, 4.067, 20.634], [2.454, 3.233, 22.417], [2.448, 0.51, 22.221], [4.202, 2.91, 24.235], [11.201, 5.716, 24.175], [9.449, 5.761, 22.22], [6.785, 1.842, 19.931], [4.08, 9.114, 17.556], [7.7, 5.718, 24.175], [11.202, 2.907, 24.228], [4.183, 7.183, 20.834], [4.204, -0.902, 22.708], [8.937, -0.185, 16.28], [7.702, 0.469, 24.178], [7.702, 4.348, 22.704], [1.759, 1.928, 19.902], [2.605, 8.218, 16.309], [9.507, 5.477, 20.0], [6.13, 0.017, 19.992], [9.452, 8.484, 22.417], [7.702, -0.902, 22.707], [11.202, 8.156, 24.228], [7.702, 2.91, 24.232], [9.494, 8.744, 19.662], [5.95, 5.759, 22.218], [8.196, 7.131, 19.379], [5.276, 0.348, 18.095], [4.284, 3.126, 18.329], [7.753, 4.489, 20.566], [5.952, 3.232, 22.418], [5.952, 7.01, 23.805], [10.261, 1.082, 17.473], [1.713, 3.186, 17.485], [9.452, 1.762, 23.806], [7.217, 7.792, 17.468], [8.263, 4.298, 16.699], [5.952, 8.482, 22.418], [2.556, 5.633, 18.786], [5.918, 3.616, 19.457], [5.988, 6.898, 20.346], [11.204, -0.903, 22.705], [2.456, 8.484, 22.419], [4.202, 4.347, 22.705], [9.451, 3.234, 22.416], [7.826, -0.907, 20.656], [4.404, -0.122, 15.817], [7.022, 0.505, 15.99], [2.752, 8.605, 19.076], [7.435, 6.022, 16.582], [11.202, 0.465, 24.178], [2.451, 5.758, 22.221], [10.746, 7.146, 20.197], [2.803, 10.256, 13.73], [11.249, 7.891, 16.233], [6.18, 8.415, 14.022], [5.114, 3.976, 12.678], [9.462, 4.542, 18.266], [11.943, 1.531, 16.729], [8.186, 8.523, 15.894], [10.567, 8.443, 17.873], [9.708, 3.9, 15.212], [2.462, 0.339, 17.857], [7.229, 3.214, 15.052], [9.498, 2.005, 19.934], [8.329, 9.692, 18.185], [11.152, 4.38, 20.543], [5.454, 1.377, 16.443], [10.828, -0.961, 15.44], [8.736, 2.811, 14.014], [9.32, 1.2, 14.766], [5.838, 8.537, 19.069], [4.455, 5.245, 16.461]]}, "run_times": ["melt and quench of 2 cells with the learned potential PET-MAD, 64 runs (164 atoms): 2,436 to 5,922 s each on 4 vCPUs (AMD EPYC, Intel Xeon).", "r²SCAN relaxation, 127 runs (164 atoms): 134 to 1,048 s each on 16 vCPUs (AMD EPYC, Intel Xeon).", "HSE06 single point, 4 runs (164 atoms): 400 to 877 s each on 16 vCPUs (AMD EPYC, Intel Xeon)."]}